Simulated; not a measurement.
{"formula": "Y2AlVO6", "space_group": "P2_1/c", "property": "band gap and magnetic moments under pressure", "method": {"name": "r²SCAN+U (U = 1 eV on V), from cells of slightly less and more volume with the shape and atoms relaxed, at 0 K", "program": "dft", "known_error": "In our tests of r²SCAN on nine mostly stiff crystals without moments, the gap's dE/d ln V was on average 1.0 eV from the measured one and its dE/dP 7 meV per GPa, though a soft crystal's error per GPa can be many times that, and those tests say nothing of a magnet's slopes."}, "notes": ["The remaining notes are on the crystal's structure and ground state.", "In our tests on oxides, the gap in r²SCAN with a U missed measured ones by 0.5 eV on average, and was about as often too wide as too narrow.", "r²SCAN+U can choose the wrong magnetic order, or give one to a crystal that really has none."], "caution": "Some of these results are doubtful; see the notes after them.", "values": {"gap_slope_with_pressure_meV_per_GPa": -2.3, "gap_slope_with_log_volume_eV": 0.48, "least_direct_gap_slope_with_log_volume_eV": 0.45, "log_moment_slope_with_log_volume": 0.14, "hydrostatic_bulk_modulus_GPa": 208}, "structure": {"cell": {"a": 5.244, "b": 5.482, "c": 9.107, "beta": 124.97}, "sites": [["Y", "4e", 0.2314, 0.0631, 0.749], ["Al", "2a", 0, 0, 0], ["V", "2d", 0.5, 0, 0.5], ["O", "4e", 0.1319, 0.211, 0.4459], ["O", "4e", 0.2475, 0.6963, 0.4502], ["O", "4e", 0.3438, 0.0309, 0.2441]], "relaxed_in": "r²SCAN+U (U = 1 eV on V)", "starting_structure": "a calculated one from the Alexandria database"}, "ground_state": {"method": "r²SCAN+U", "program": "dft", "energy_above_hull_meV_per_atom": 6, "band_gap_eV": 1.52, "magnetic_order": "antiferromagnetic", "kind_of_order_is_decided_in_this_method": false}, "notes_on_the_results": {"notes": ["With 2% less and more volume (steps of 0.02 in ln V), and the shape and atoms relaxed, in the same magnetic order, the pressure changes by +4.34 and −3.98 GPa, which is a bulk modulus of 208 GPa. Each 1% of volume changes a by 0.34%, b by 0.32% and c by 0.33%, and the angles too.", "The r²SCAN+U gap changes by −10 meV when squeezed and by +9 meV when stretched, so dE/d ln V is 0.48 eV and dE/dP is −2.3 meV per GPa.", "The least direct gap changes by −9 meV when squeezed and by +9 meV when stretched, so its dE/d ln V is 0.45 eV and its dE/dP is −2.2 meV per GPa.", "The integral of the spin density's size, which is 0.21 μB per atom, changes by −0.28% when squeezed and by +0.28% when stretched, so d ln m/d ln V is 0.14.", "Its elastic constants didn't settle whether the structure is mechanically stable, and these results are for it with its symmetry kept.", "A slope of under 1 eV in the volume is within the method's error, so even its sign is unsure.", "The remaining notes are on the crystal's structure and ground state.", "The magnetic order is undecided, since the lowest states are too close to rank with confidence.", "The gap depends on the order: in r²SCAN+U and on the same k-points, another state, with a net moment of 2.0 μB per formula unit, has a gap that is 0.19 eV narrower."]}, "run_times": {"this_property": ["r²SCAN+U relaxation in a fixed cell, 9 runs (40 atoms, 96 k-points, spin-polarised): from 78 s (2 steps) to 2.9 min (5 steps) on 16 vCPUs (AMD EPYC), summing to 19 min.", "r²SCAN+U single point with band energies, 3 runs (40 atoms, 96 k-points, bands at 37 k-points, spin-polarised): 71 s to 2.0 min each on 16 vCPUs, summing to 4.7 min.", "Together these used 6.4 vCPU-hours."]}}